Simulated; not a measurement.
{"formula": "Zn2CoAsO6", "space_group": "C2/c", "property": "effective masses", "method": {"name": "r²SCAN+U without spin–orbit coupling or phonons, as the bare bands' conductivity masses, averaged over each edge's carriers at 300 K", "program": "The DFT code and BoltzTraP2 26.3.1"}, "notes": ["A carrier's mass is the harmonic mean over directions.", "The distance to the next band is the least at one k-point, among the states within 0.1 eV of the edge.", "Coordinates of k are in the reciprocal axes of the conventional cell.", "The remaining notes are on the crystal's structure and ground state.", "In a compound of low-spin Fe, Co or Ni without moments, the gap in r²SCAN+U can be too wide as well as too narrow."], "caution": "Some of these results are doubtful; see the notes after them.", "structure": {"cell": {"a": 9.526, "b": 8.59, "c": 4.976, "beta": 97.61}, "sites": [["Zn", "8f", 0.1888, 0.0987, 0.2959], ["Co", "4e", 0, 0.4172, 0.25], ["As", "4e", 0, 0.7621, 0.25], ["O", "8f", 0.102, 0.2665, 0.0816], ["O", "8f", 0.1023, 0.4142, 0.6105], ["O", "8f", 0.1247, 0.1049, 0.6501]], "relaxed_in": "r²SCAN+U (U = 2.3 eV on Co)", "starting_structure": "a calculated one from the Alexandria database"}, "values": {"electron_mass_mₑ": 4.3, "electron_masses_by_direction_mₑ": {"at 17° from [101]": 2.6, "at 18° from [10−1]": 6.3, "along b": 6.5}, "electron_density_of_states_mass_mₑ": 4.5, "effective_density_of_conduction_states_at_300_K_per_cm3": 2.4e+20, "conduction_bottom_at": "Γ", "distance_to_the_next_conduction_band_eV": 0.0, "hole_mass_mₑ": 4.8, "hole_masses_by_direction_mₑ": {"at 3° from [101]": 2.5, "along b": 8.1, "at 24° from c": 11}, "hole_density_of_states_mass_mₑ": 7.0, "effective_density_of_valence_states_at_300_K_per_cm3": 4.7e+20, "valence_top_at": "near k = (0.58, 0, 0.39)", "distance_to_the_next_valence_band_eV": 0.05}, "ground_state": {"method": "r²SCAN+U", "program": "dft", "energy_above_hull_meV_per_atom": 25, "magnetic_order": "none"}, "notes_on_the_results": {"on_the_method": {"known_error": "We have no test on bands as narrow as its electrons' and holes', whose masses depend strongly on the functional and the U, and whose real carriers often hop as small polarons."}}, "run_times": {"this_property": ["r²SCAN+U single point with band energies, 6 runs (20 atoms, 196 k-points): from 6 s (bands at 1 k-point) to 43 s (bands at 266 k-points) on 16 vCPUs, summing to 2.4 min.", "BoltzTraP2, band interpolation and Boltzmann transport (20 atoms, 8 bands, 615 irreducible k-points): 10 s on 4 vCPUs (Intel Xeon).", "Together these used 39 vCPU-minutes."]}}